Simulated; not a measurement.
{"formula": "KGdMgS3", "space_group": "P2_1/m", "property": "relaxed structure and formation energy", "method": {"name": "r²SCAN+rVV10", "program": "dft"}, "notes": ["A learned potential took the relaxation's first steps, and DFT finished it. No distortion of lower symmetry was looked for, except any that an order of spins or orbitals brings, so the crystal may be unstable against one.", "The hull is built from a list of measured and predicted phases of these elements, in the same method. Most of those were relaxed by a learned potential and then loosely by DFT, which in a few left the potential's cell as it was.", "A label such as S1 counts that element's sites, in the structure's order.", "Our list of phases has no other structure of this formula, so none was compared.", "Its gap is called direct or indirect in the zone of the magnetic cell, which is twice as large as the crystal's primitive cell and folds its bands.", "The gap in r²SCAN+rVV10 is typically 20 to 30% too narrow, by our tests.", "r²SCAN+rVV10 can choose the wrong magnetic order, or give one to a crystal that really has none."], "values": {"formation_energy_eV_per_atom": -1.897, "energy_above_hull_meV_per_atom": 110, "cohesive_energy_eV_per_atom": 4.61, "band_gap_eV": 3.1, "gap_is_direct": false, "least_direct_gap_eV": 3.12, "density_g_per_cm3": 3.25, "volume_Å3_per_atom": 27.0, "magnetic_order": "antiferromagnetic", "kind_of_order_is_decided_in_this_method": true, "net_moment_μB_per_formula_unit": 0.0, "dimensions_of_bonding": 3, "is_polar": false, "nearest_neighbours_Å": {"Mg–S": 2.37, "Gd–S": 2.71, "K–S": 3.2}, "neighbours": {"K": "7 S at 3.20 to 3.63 Å", "Gd": "6 S at 2.71 to 3.00 Å [GdS₆ octahedron, uneven bonds, angles 84 to 96°]", "Mg": "4 S (1 at 2.37, 2 at 2.43 and 1 at 2.48 Å) [MgS₄ tetrahedron, angles 104 to 115°]", "S1": "1 Mg at 2.37 Å, 2 Gd at 2.79 Å and 3 K (1 at 3.28 and 2 at 3.33 Å)", "S2": "3 Gd (1 at 2.71 and 2 at 2.76 Å) and 2 K at 3.20 Å", "S3": "3 Mg (2 at 2.43 and 1 at 2.48 Å), 1 Gd at 3.00 Å and 2 K at 3.63 Å"}, "shortest_distances_of_other_pairs_Å": {"Mg–Mg": 3.01, "Gd–Mg": 3.45, "K–Mg": 3.86, "Gd–Gd": 3.92}, "lowest_mixture_of_other_formulas": [{"formula": "KGdS2", "space_group": "R-3m", "share_of_atoms": 0.667, "formation_energy_eV_per_atom": -2.161, "structure_is_from": "the Materials Project"}, {"formula": "MgS", "space_group": "Fm-3m", "share_of_atoms": 0.333, "formation_energy_eV_per_atom": -1.699, "structure_is_from": "the Materials Project"}], "energy_above_that_mixture_meV_per_atom": 110}, "structure": {"cell": {"a": 8.606, "b": 4.109, "c": 9.479, "beta": 104.86}, "sites": [["K", "2e", 0.1997, 0.25, 0.2214], ["Gd", "2e", 0.6666, 0.25, 0.1375], ["Mg", "2e", 0.0864, 0.25, 0.6081], ["S", "2e", 0.1148, 0.25, 0.8638], ["S", "2e", 0.5423, 0.25, 0.8447], ["S", "2e", 0.8023, 0.25, 0.4628]], "relaxed_in": "r²SCAN+rVV10", "before_relaxation": {"source": "a calculated one from the Open Quantum Materials Database", "space_group": "P2_1/m", "cell": {"a": 8.719, "b": 4.13, "c": 9.814, "beta": 106.71}, "sites": [["K", "2e", 0.2019, 0.25, 0.2117], ["Gd", "2e", 0.6673, 0.25, 0.1373], ["Mg", "2e", 0.0839, 0.25, 0.6088], ["S", "2e", 0.1148, 0.25, 0.8591], ["S", "2e", 0.5409, 0.25, 0.8507], ["S", "2e", 0.8027, 0.25, 0.4541]]}}, "notes_on_the_results": {"notes": ["Through its 6 S, Gd shares edges with 4 Gd and 2 Mg, and a corner with 1 Mg. Through its 4 S, Mg shares edges with 2 Gd and 2 Mg, and corners with 1 Gd and 2 Mg (Mg–S–Mg 115°). That count leaves out K.", "The formation energy is relative to bcc K, ferromagnetic hcp Gd, hcp Mg and orthorhombic S₈."], "on_the_method": {"known_error": "On compounds with a large volume per atom in our tests, it missed measured formation enthalpies by 0.06 eV per atom and volumes by 1.7% on average. Its competing phases and elements may have used any of our builds. Put on one zero, their energies agreed within 0.13 meV per atom in nine of ten, but about one magnetic run in fifty ended in another state."}}, "run_times": {"relaxation_and_ground_state": ["The learned potential PET-OMat, first guess at the structure, which DFT may not use (12 atoms): 10 s on 4 vCPUs (AMD EPYC).", "r²SCAN+rVV10 single point, 7 runs (12 atoms, spin-polarised): from 8 s (36 k-points, light settings) to 13 s (30 k-points, light settings) on 4 vCPUs (AMD EPYC), summing to 78 s.", "r²SCAN+rVV10 single point, 9 runs (spin-polarised): from 4 s (24 atoms, 18 k-points, light settings) to 12 s (24 atoms, 60 k-points) on 16 vCPUs, summing to 74 s.", "r²SCAN+rVV10 relaxation (12 atoms, 30 k-points, spin-polarised, 6 steps): 8 s on 16 vCPUs (AMD EPYC).", "r²SCAN+rVV10 single point with band energies, 2 runs (24 atoms, 60 k-points, spin-polarised): 21 s (bands at 29 k-points) and 55 s (bands at 94 k-points) on 16 vCPUs (AMD EPYC).", "Together these used 48 vCPU-minutes."]}}